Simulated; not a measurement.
{"formula": "Cu2GeSe3", "space_group": "P31m", "property": "band gap", "method": {"name": "HSE06, without phonons or spin–orbit coupling", "program": "dft", "known_error": "In our tests HSE06 closed several narrow gaps, of up to 0.3 eV, and an optical one of 0.75 eV. A zero can also be false where the real crystal has a lower symmetry."}, "notes": ["The calculation keeps the crystal's symmetry, so it could miss a gap that needs orbitals or charges to order, or atoms to pair."], "structure": {"cell": {"a": 6.832, "c": 6.477}, "sites": [["Cu", "1a", 0, 0, 0], ["Cu", "3c", 0.3296, 0, 0.4639], ["Ge", "2b", "1/3", "2/3", 0.9972], ["Se", "1a", 0, 0, 0.3653], ["Se", "2b", "1/3", "2/3", 0.3662], ["Se", "3c", 0.3263, 0, 0.8404]], "relaxed_in": "r²SCAN", "starting_structure": "a calculated one from the Open Quantum Materials Database"}, "values": {"band_gap_eV": 0.0}, "measured": ["Measured on Cu2GeSe3 (Imm2): band gap 0.8 eV (thermal gap).", "Measured on Cu2GeSe3 (Imm2): band gap 0.78 eV.", "Measured on Cu2GeSe3 (monoclinic): band gap 0.78 eV."], "ground_state": {"method": "r²SCAN", "program": "dft", "energy_above_hull_meV_per_atom": 94, "band_gap_eV": 0.0, "magnetic_order": "none"}, "notes_on_the_results": {"notes": ["The remaining notes are on the crystal's structure and ground state.", "Another structure of this formula, a measured one (COD 2108771) in space group Cc, lies 82 meV per atom below the crystal."]}, "run_times": {"this_property": ["HSE06 single point with band energies (12 atoms, 80 k-points, bands at 5 k-points): 2.4 min on 16 vCPUs (Intel Xeon).", "HSE06 single point (12 atoms, 80 k-points): 54 s on 16 vCPUs (Intel Xeon).", "Together these used 53 vCPU-minutes."]}}